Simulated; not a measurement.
{"step": "SiHCl2* → SiHCl* + Cl*", "face": "NiSi(010)", "about": "Part of a network of reactions for the thermal atomic layer deposition of NiSi on itself. The slab was cut from the crystal at rev-vdW-DF2's lattice (a = 5.156, b = 3.364, c = 5.600 Å), and is 6.7 Å thick, with its lowest 40% of atoms held and Ni and Si outermost. In rev-vdW-DF2 its surface energy is 16% above that of the lowest face that was tried, (111), at chemical potentials midway between those of the film's equilibria with its two neighbouring solids. In rev-vdW-DF2's tests of this slab with Cl, CO and an adatom, a finer k-mesh than the energies' moved an energy of adsorption by up to 0.01 eV (0.9%), a wider cell (where the site was the same) by 0.05 eV (3.9%), and more held layers by 0.03 eV (2.3%), where the percentages are of those energies' mean size. Large adsorbates in the wide cell also shift the top atoms sideways, by up to 0.5 Å, which those tests don't cover. ", "method": "Plane-wave PAW DFT in our DFT code. rev-vdW-DF2 made the structures and vibrations, from starts that learned potentials proposed, and r²SCAN+rVV10, optB88-vdW and RPBE are single points on those structures. optB88-vdW is close kin to rev-vdW-DF2, so their agreement shows little, and RPBE has no dispersion, so it binds large fragments too weakly. A star marks what is adsorbed. Each fragment is alone in its cell on a clean face, where a film that grows is crowded and rough. Energies are electronic, with no zero-point energy unless they say so. The slab is Ni40Si40, with its lowest 32 atoms held, in a cell of 1.16 nm² by 22.5 Å, with a dipole correction. Its k-mesh is 2×2 shifted for structures and 3×3 shifted for energies, which are extrapolated from a Gaussian smearing of 0.2 eV. Each energy had a search for lower electronic states. rev-vdW-DF2's also tested for a magnet, and the other methods have spin only where it found one. Wavenumbers are with the slab held still, so by the reduced mass the stretch of a bond to one of its atoms is too low, by up to about half where that atom is much the lighter. Reactants and products are each at their lowest found, and apart, from runs that aren't among those timed here. Atoms count as bonded within 1.22 times the sum of their covalent radii plus 0.1 Å, and hollows of different stacking aren't told apart.", "search": "The learned potential PET-MAD began 18 scans and 40 guesses with the bonds half made, and refined the lowest, which it also tried at 24 other places. Another learned potential climbed from 32 copies of the lowest tops. DFT tried 1 of the lowest paths, and a lower one may exist. Moves between sites and conformers are taken to be faster than the step. One calculator jumped between all these structures, which is the likely cause of any warning on its trajectory's energy.", "known_errors": ["Against 15 barriers of small molecules on Ru, Rh, Ir and NiAl, derived from measurements (three are those of functionals that match molecular beams, one of them RPBE), the mean absolute error was 0.41 eV (46% of the mean size) in rev-vdW-DF2, 0.50 (55%) in r²SCAN+rVV10, 0.35 (39%) in optB88-vdW and 0.16 (18%) in RPBE. On average rev-vdW-DF2 put the 7 from the gas 0.56 eV (77%) too low, the 5 splittings on the surface 0.29 eV (31%) too low and the 3 recombinations 0.28 eV (22%) too high. In rev-vdW-DF2, 29 differences between them of over 0.2 eV (0.87 on average) were 58% off, and 86% had the right sign. So rev-vdW-DF2 missed our pass mark (0.2 eV and 25%, with differences under 50% off and 85% right in sign). RPBE met it. Trends between faces are barely tested. No measured case had a halogen, a precursor or a large ligand, or was on Mo or a silicide.", "A random 162 steps were searched again on PET-MAD alone, about three times as hard and from another seed. In rev-vdW-DF2 its top was over 0.1 eV lower (about 14% of a typical barrier) in 24, and that much higher in 11. Only 10 of the lower ones were converged saddles that lead to the products, and those were at most 0.5 eV lower.", "As a test of the program alone, VASP made r²SCAN+rVV10 single points on the same structures for 1099 steps of smaller fragments without spin. Its barriers differed from our DFT code's by a mean 0.004 eV (0.6% of their mean size), and by at most 0.03."], "outcome": "On the lowest proposed path DFT found no saddle, and its start relaxed straight to the products. The top is no stationary point: DFT relaxed it with its reacting coordinates held where PET-MAD's path was highest, and with springs on any other bond within the adsorbate that was about to part.", "reaction_energy_eV": {"rev-vdW-DF2": -0.65, "r²SCAN+rVV10": -0.82, "optB88-vdW": -0.62, "RPBE": -0.91, "range": "0.29 eV, 39% of their mean size (0.20 eV without RPBE)", "signs": "agree"}, "in_rev-vdW-DF2": {"apart": {"SiHCl2*": "Cl to 1 Ni (×2); Si to 2 Si", "Cl*": "Cl to 1 Si", "SiHCl*": "Si to 1 Ni and 2 Si; H to 1 Ni"}, "along_the_path": {"top": {"eV_against_the_top_on_the_structures_mesh": 0.0, "parting_Cl1–Si2_Å": 2.58, "bonded": "Cl to 1 Si (×2); Si to 1 Ni and 2 Si"}, "after": {"eV_against_the_top_on_the_structures_mesh": -0.07, "parting_Cl1–Si2_Å": 3.23, "bonded": "Cl to 1 Si (×2); Si to 1 Ni and 2 Si"}}, "at_the_top": {"bonds_to_the_slab_Å": {"Cl1–Si(s)": [2.21], "Si2–Ni(s)": [2.27], "Si2–Si(s)": [2.38, 2.82], "Cl4–Si(s)": [2.17]}, "own_bonds_Å": {"Cl1–Si2": 2.58, "Si2–H3": 1.5}, "bader_charge_e": -1.0, "bader_charges_e": {"Cl1": -0.71, "Si2": 1.03, "H3": -0.6, "Cl4": -0.72}, "work_function_eV": {"clean": 5.01, "with_it": 4.98}, "d_band_centre_of_the_bonded_atoms_when_clean_eV": -1.77, "largest_move_of_a_slab_atom_Å": 0.16, "wavenumbers_cm-1": "27 79 99 121 140 232 267 273 284 520 728 2101", "structure_Å": "Cl1 0.00 0.00 2.09; Si2 0.32 -2.50 1.53; H3 0.28 -2.64 3.02; Cl4 -0.41 -5.16 1.94; Si(s) 0.55 0.33 -0.03; Si(s) 0.60 -4.87 0.03; Si(s) -1.56 -2.24 0.09; Ni(s) 1.97 -3.07 0.07"}}, "notes": ["In rev-vdW-DF2, r²SCAN+rVV10, optB88-vdW, RPBE the top lies below the reactants or the products, so the barrier is at least the rise to the higher of those."], "run_times": ["a search for a fragment's poses with the learned potential PET-MAD (84 atoms): 667 s on 16 vCPUs (Intel Xeon).", "a search for a step's saddles with the learned potential PET-MAD (84 atoms): 578 s on 16 vCPUs (Intel Xeon).", "rev-vdW-DF2 search for a saddle and its ends in our DFT code, with the learned potential PET-MAD choosing the steps (84 atoms): 1,352 s on 16 vCPUs (Intel Xeon).", "rev-vdW-DF2 relaxation of a slab in our DFT code (80 atoms): 40 s on 16 vCPUs (Intel Xeon).", "rev-vdW-DF2 single point on a slab in our DFT code, with a search for lower electronic states, 3 runs (80 to 84 atoms): 25 to 288 s each on 16 vCPUs (AMD EPYC, Intel Xeon).", "r²SCAN+rVV10 single point on a slab in our DFT code, with a search for lower electronic states, 2 runs (80 to 84 atoms): 243 to 474 s each on 16 vCPUs (Intel Xeon).", "optB88-vdW single point on a slab in our DFT code, with a search for lower electronic states, 2 runs (80 to 84 atoms): 48 to 93 s each on 16 vCPUs (Intel Xeon).", "RPBE single point on a slab in our DFT code, with a search for lower electronic states, 2 runs (80 to 84 atoms): 28 to 37 s each on 16 vCPUs (AMD EPYC).", "searches for saddles and their ends with a learned potential, and not DFT (84 atoms): 16 s on one shared H100.", "rev-vdW-DF2 force constants of an adsorbate by finite differences in our DFT code (84 atoms): 619 s on 16 vCPUs (Intel Xeon)."]}